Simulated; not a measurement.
{"formula": "C13H10CuN2O4", "space_group": "P2_1", "property": "one free layer's structure and bands, and the energy to peel it off the crystal", "method": {"name": "r²SCAN+rVV10, with HSE06 for the gap that is marked so", "program": "dft", "known_error": "Layers with moments or a Hubbard U are all but untested against measurement, and in our tests of r²SCAN+rVV10 on others its exfoliation energies lay within the wide scatter of measurements for three crystals and 35% under the one measurement for a fourth, the gaps of 11 monolayers were on average a fifth narrower than tunnelling spectra give on a substrate (which itself narrows them), and the ionisation energies of three dichalcogenides were within 0.15 eV of the usual values on a substrate, so that with the narrow gaps their affinities came out 0.4 to 0.6 eV too large, while wide-gap BN's ionisation energy was 1.5 eV too small. Those tests were all without HSE06."}, "notes": ["X lies along the layer's a, and Y along its b.", "Here k is in the reciprocal vectors of the layer's cell.", "The layer's values leave out spin–orbit coupling.", "The free layer keeps the order of spins that it has within the crystal, and no other was tried.", "The shortest contact between the crystal's layers is H–H.", "The layer was relaxed with about 14 Å of vacuum between its images, keeping its symmetry, and wasn't tested for distortions or unstable vibrations. Its cell is converged to about 0.3% by its stress, with any steps made between relaxations in fixed cells.", "The space group and the ground state are the bulk crystal's, as are the sizes of the errors in the later notes, though their warnings about the method hold for the layer too.", "The remaining notes are on the crystal's structure and ground state.", "r²SCAN binds monovalent Cu in oxides too weakly against divalent Cu and the metal, by about 0.1 eV for each Cu atom in our test against measurement. So it makes Cu₂O unstable against CuO and Cu, though the real one is stable.", "Without a U, the gap in r²SCAN+rVV10 of a compound with moments on an open d shell can be several times too narrow.", "r²SCAN+rVV10 can choose the wrong magnetic order, or give one to a crystal that really has none."], "caution": "Some of these results are doubtful; see the notes after them.", "values": {"exfoliation_energy_meV_per_Å2": 13.3, "exfoliation_energy_meV_per_atom": 9, "layer_band_gap_eV": 1.57, "layer_gap_is_direct": null, "layer_least_direct_gap_within_one_spin_eV": 1.59, "layer_least_direct_gap_at": "a point near k = (0.37, 0.5)", "layer_band_gap_hse06_eV": 3.76, "layer_ionisation_energy_eV": 5.07, "layer_electron_affinity_eV": 3.5, "layer_magnetic_order": "ferromagnetic", "layer_net_moment_μB_per_formula_unit": 1.0, "layer_thickness_between_outermost_nuclei_Å": 13.83, "layer_strain_when_freed_percent": {"least": -0.4, "greatest": 0.4}, "layer_spacing_in_the_crystal_Å": 14.2, "shortest_contact_between_layers_Å": 2.27}, "structure": {"free_layer": {"layer_group_in_its_standard_setting": "p2_111", "cell": {"a": 6.097, "b": 6.606, "gamma": 90.0}, "columns": ["element", "x", "y", "height_Å", "moment_within_its_sphere_μB"], "atoms": [["N", 0.5079, 0.2645, -5.48, 0.0], ["N", 0.6227, 0.2565, -3.206, 0.0], ["N", 0.1227, 0.7435, 3.206, 0.0], ["N", 0.0079, 0.7355, 5.48, 0.0], ["H", 0.7507, 0.2807, -6.913, 0.0], ["H", 0.8696, 0.77, -6.873, 0.0], ["H", 0.2507, 0.7224, -6.085, 0.0], ["H", 0.0576, 0.2787, -5.264, 0.0], ["H", 0.5685, 0.8029, -5.227, 0.0], ["H", 0.3033, 0.2456, -3.838, 0.0], ["H", 0.3306, 0.7104, -3.659, 0.0], ["H", 0.9556, 0.2654, -2.807, 0.0], ["H", 0.6492, 0.7887, -2.8, 0.0], ["H", 0.8732, 0.7517, -1.096, 0.0], ["H", 0.3732, 0.2483, 1.096, 0.0], ["H", 0.1492, 0.2113, 2.8, 0.0], ["H", 0.4556, 0.7346, 2.807, 0.0], ["H", 0.8306, 0.2896, 3.659, 0.0], ["H", 0.8033, 0.7544, 3.838, 0.0], ["H", 0.0685, 0.1971, 5.227, 0.0], ["H", 0.5576, 0.7213, 5.264, 0.0], ["H", 0.7507, 0.2776, 6.085, 0.0], ["H", 0.3696, 0.23, 6.873, 0.0], ["H", 0.2507, 0.7193, 6.913, 0.0], ["Cu", 0.4736, 0.246, -1.189, 0.68], ["Cu", 0.9736, 0.754, 1.189, 0.68], ["C", 0.7183, 0.2732, -5.846, 0.0], ["C", 0.9045, 0.7637, -5.81, 0.0], ["C", 0.1189, 0.7386, -5.366, 0.0], ["C", 0.889, 0.2724, -4.932, 0.0], ["C", 0.7353, 0.7806, -4.888, 0.0], ["C", 0.4717, 0.2553, -4.172, 0.0], ["C", 0.1643, 0.7317, -4.006, 0.0], ["C", 0.8328, 0.265, -3.591, 0.0], ["C", 0.7805, 0.773, -3.527, 0.0], ["C", 0.9954, 0.7492, -3.072, 0.0], ["C", 0.0332, 0.7479, -1.593, 0.01], ["C", 0.1606, 0.9298, -1.027, 0.0], ["C", 0.1537, 0.5643, -0.997, 0.0], ["C", 0.6537, 0.4357, 0.997, 0.0], ["C", 0.6606, 0.0702, 1.027, 0.0], ["C", 0.5332, 0.2521, 1.593, 0.01], ["C", 0.4954, 0.2508, 3.072, 0.0], ["C", 0.2805, 0.227, 3.527, 0.0], ["C", 0.3328, 0.735, 3.591, 0.0], ["C", 0.6643, 0.2683, 4.006, 0.0], ["C", 0.9717, 0.7447, 4.172, 0.0], ["C", 0.2353, 0.2194, 4.888, 0.0], ["C", 0.389, 0.7276, 4.932, 0.0], ["C", 0.6189, 0.2614, 5.366, 0.0], ["C", 0.4045, 0.2363, 5.81, 0.0], ["C", 0.2183, 0.7268, 5.846, 0.0], ["O", 0.2727, 0.0342, -1.822, 0.06], ["O", 0.2584, 0.4509, -1.774, 0.05], ["O", 0.6445, 0.4567, -0.257, 0.06], ["O", 0.649, 0.041, -0.218, 0.06], ["O", 0.149, 0.959, 0.218, 0.06], ["O", 0.1445, 0.5433, 0.257, 0.06], ["O", 0.7584, 0.5491, 1.774, 0.05], ["O", 0.7727, 0.9658, 1.822, 0.06]], "relaxed_in": "r²SCAN+rVV10"}, "bulk_crystal": {"cell": {"a": 6.635, "b": 6.072, "c": 14.333, "beta": 97.74}, "sites": [["N", "2a", 0.1088, 0, 0.1148], ["N", "2a", 0.1789, 0.1164, 0.2744], ["H", "2a", 0.0547, 0.2451, 0.0137], ["H", "2a", 0.1193, 0.552, 0.1289], ["H", "2a", 0.1656, 0.7951, 0.2305], ["H", "2a", 0.1908, 0.4511, 0.3018], ["H", "2a", 0.2754, 0.8665, 0.5785], ["H", "2a", 0.274, 0.3313, 0.7557], ["H", "2a", 0.354, 0.6469, 0.701], ["H", "2a", 0.3234, 0.257, 0.9267], ["H", "2a", 0.4082, 0.572, 0.8725], ["H", "2a", 0.386, 0.8773, 0.9859], ["Cu", "2a", 0.2319, 0.967, 0.4165], ["C", "2a", 0.0832, 0.1456, 0.5696], ["C", "2a", 0.0953, 0.2114, 0.0884], ["C", "2a", 0.1281, 0.3826, 0.1525], ["C", "2a", 0.1519, 0.9642, 0.2068], ["C", "2a", 0.1677, 0.3273, 0.2469], ["C", "2a", 0.2795, 0.0282, 0.6127], ["C", "2a", 0.3095, -0.0062, 0.7171], ["C", "2a", 0.3044, 0.1656, 0.7813], ["C", "2a", 0.3468, 0.7802, 0.7511], ["C", "2a", 0.3333, 0.1233, 0.8774], ["C", "2a", 0.3775, 0.7384, 0.8473], ["C", "2a", 0.3695, 0.9099, 0.9109], ["C", "2a", 0.449, 0.1565, 0.5731], ["O", "2a", 0.0178, 0.7474, 0.3764], ["O", "2a", 0.0393, 0.1367, 0.4811], ["O", "2a", 0.4314, 0.7695, 0.3708], ["O", "2a", 0.4541, 0.1444, 0.4855]], "relaxed_in": "r²SCAN+rVV10", "starting_structure": "a measured one from the Crystallography Open Database"}}, "ground_state": {"method": "r²SCAN+rVV10", "program": "dft", "energy_above_hull_meV_per_atom": 238, "magnetic_order": "ferromagnetic", "kind_of_order_is_decided_in_this_method": false}, "notes_on_the_results": {"notes": ["The layer's gap comes out indirect, with its valence top at Y and its conduction bottom at S, but by under 0.1 eV, too little for the method to settle.", "In HSE06, by the DFT code, at the same positions and without spin–orbit coupling, the layer's gap is 3.76 eV. The crystal's gap in HSE06 is 3.76 eV.", "The remaining notes are on the crystal's structure and ground state.", "The magnetic order is undecided, since the lowest states are too close to rank with confidence."]}, "run_times": {"this_property": ["r²SCAN+rVV10 single point, 8 runs (60 atoms, spin-polarised): from 23 s (32 k-points) to 50 s (16 k-points, cell with vacuum) on 16 vCPUs, summing to 5.2 min.", "r²SCAN+rVV10 relaxation in a fixed cell, 6 runs (60 atoms, spin-polarised): from 74 s (16 k-points, cell with vacuum, 8 steps) to 3.3 min (16 k-points, cell with vacuum, 12 steps) on 16 vCPUs (Intel Xeon), summing to 14 min.", "r²SCAN+rVV10 single point with band energies, 2 runs (60 atoms, 16 k-points, spin-polarised, cell with vacuum): 2.0 min (bands at 38 k-points) and 2.3 min (bands at 42 k-points) on 16 vCPUs (Intel Xeon).", "HSE06 single point with band energies, 2 runs (60 atoms, spin-polarised): 68 s (18 k-points, bands at 2 k-points) and 79 s (9 k-points, bands at 3 k-points, cell with vacuum) on 32 vCPUs (Intel Xeon).", "Together these used 7.6 vCPU-hours."]}}